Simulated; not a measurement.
{"formula": "TiRuAl2", "space_group": "F-43m", "property": "elastic stiffness", "method": {"name": "r²SCAN, from the stresses under strains of about 1% with the atoms relaxed, at 0 K", "program": "dft", "known_error": "In our tests of r²SCAN on semiconductors and insulators without moments, the bulk modulus was typically 6% from the measured one (167 crystals), and the shear modulus 4%, mostly too high (57)."}, "notes": ["The constants are the independent ones, in Voigt's notation.", "The first three moduli are a polycrystal's, as Hill's means of Reuss's and Voigt's bounds, and they give the sound speeds and the Debye temperature. The hydrostatic bulk modulus is a single crystal's, in the limit of zero pressure. The minimum conductivity is Cahill's estimate of what vibrations alone would carry in the same solid fully disordered, at high temperature, and isn't the crystal's.", "An elastically stable crystal can still have unstable vibrations.", "The remaining notes are on the crystal's structure and ground state.", "In an intermetallic compound, boride, carbide or silicide of a transition metal, the gap in r²SCAN can be too wide as well as too narrow."], "caution": "Some of these results are doubtful; see the notes after them.", "values": {"bulk_modulus_GPa": 174, "shear_modulus_GPa": 62.8, "young_modulus_GPa": 168, "poisson_ratio": 0.34, "elastically_stable": true, "elastic_constants_GPa": {"C11": 203, "C12": 160, "C44": 125}, "density_g_per_cm3": 5.89, "hydrostatic_bulk_modulus_GPa": 174, "bulk_modulus_bounds_GPa": [174, 174], "shear_modulus_bounds_GPa": [42.3, 83.4], "universal_anisotropy_index": 4.9, "bulk_over_shear_modulus": 2.77, "young_moduli_along_x_y_z_GPa": [61.3, 61.3, 61.3], "linear_compressibilities_along_x_y_z_per_TPa": [1.91, 1.91, 1.91], "longitudinal_sound_speed_km_per_s": 6.62, "transverse_sound_speed_km_per_s": 3.27, "mean_sound_speed_km_per_s": 3.67, "debye_temperature_K": 450, "minimum_lattice_thermal_conductivity_W_per_m_K": 1.2}, "structure": {"cell": {"a": 6.117}, "sites": [["Ti", "4a", 0, 0, 0], ["Ru", "4c", 0.25, 0.25, 0.25], ["Al", "4b", 0.5, 0.5, 0.5], ["Al", "4d", 0.75, 0.75, 0.75]], "relaxed_in": "r²SCAN", "starting_structure": "a calculated one from the Open Quantum Materials Database"}, "ground_state": {"method": "r²SCAN", "program": "dft", "energy_above_hull_meV_per_atom": 67, "magnetic_order": "none"}, "notes_on_the_results": {"notes": ["The crystal is so anisotropic that its polycrystal's shear modulus, and what follows from that, is only a rough guide."]}, "run_times": {"this_property": ["r²SCAN relaxation in a fixed cell for the elastic constants, 2 runs (4 atoms, 1,024 k-points): 34 s (4 steps) and 39 s (3 steps) on 4 vCPUs (Intel Xeon)."]}}